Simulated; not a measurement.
{"formula": "CsKBi2O4", "space_group": "C2", "property": "refractive index and optical absorption", "method": {"name": "r²SCAN by independent particles, moved to HSE06's gap, without excitons, local fields, phonons or spin–orbit coupling", "program": "dft", "known_error": "In our tests on 54 crystals with direct gaps over 1.2 eV, it missed the refractive index measured below the gap by 3% on average, while Abbe numbers were about a quarter too high, and absorption near the edge was often only half the measured."}, "notes": ["If p, d or f levels of Bi form a band edge, spin–orbit coupling mixes them, which can brighten a weak or forbidden transition, though not one that parity forbids, and can shrink the spread between polarisations.", "The onsets share the error of HSE06's gap. In our tests on 150 semiconductors to which it gave 1 to 4 eV, HSE06 missed the measured gap by 0.3 eV on average, and was up to about 1 eV too narrow in ionic ones.", "Coordinates of k are in the reciprocal axes of the conventional cell.", "The remaining notes are on the crystal's structure and ground state.", "With spin–orbit coupling a gap in r²SCAN is usually too narrow, so it needn't be nearer the real one than the gap without."], "caution": "Some of these results are doubtful; see the notes after them.", "structure": {"cell": {"a": 8.121, "b": 8.906, "c": 5.963, "beta": 123.96}, "sites": [["Cs", "2a", 0, 0, 0], ["K", "2b", 0, 0.2687, 0.5], ["Bi", "2a", 0, 0.5499, 0], ["Bi", "2b", 0, 0.7366, 0.5], ["O", "4c", 0.1809, 0.5895, 0.4605], ["O", "4c", 0.1842, 0.699, 0.9696]], "relaxed_in": "r²SCAN", "starting_structure": "a calculated one from the Open Quantum Materials Database"}, "values": {"refractive_index_at_long_wavelengths": 1.96, "electronic_permittivity": 3.85, "refractive_index_at_589_nm": 2.03, "refractive_index_at_589_nm_by_polarisation": {"along b": 1.95, "nearly perpendicular to the bc plane": 2.0, "at 5° from c": 2.14}, "birefringence_at_long_wavelengths": 0.164, "birefringence_at_589_nm": 0.192, "abbe_number": 19, "onset_of_direct_absorption_at_1_per_μm_eV": 3.66, "onset_above_band_gap_eV": 0.47, "onset_of_direct_absorption_at_10_per_μm_eV": 4.21, "direct_absorption_at_589_nm_per_μm": 0, "efficiency_of_an_ideal_solar_cell_0.5_μm_thick_by_direct_absorption_percent": 1.3}, "ground_state": {"method": "r²SCAN", "program": "dft", "energy_above_hull_meV_per_atom": 28, "magnetic_order": "none"}, "notes_on_the_results": {"notes": ["Every transition is moved up by 0.63 eV, which makes the least direct gap 3.20 eV, as in HSE06. That is also its band gap, to within 0.02 eV.", "The transition across r²SCAN's least direct gap, at the zone-boundary point k = (0, 1, 0), is forbidden or nearly so: its Kane energy 2|p|²/m is under 0.01 eV. The first transition at that point whose mean Kane energy is 1 eV or more lies 0.82 eV higher.", "Direct absorption that is under 1 per μm, but can still matter in a thick piece, begins at the least direct gap of 3.20 eV.", "Some polarisation reaches 1 per μm at 3.32 eV, and at 3.90 eV all of them do, a spread of 0.58 eV. The first polarisation lies along b and the last at 26° from c, 90° apart.", "Up to 10 eV, the mean ε₂, smoothed by 0.1 eV, has peaks of 3.7 at 5.2 eV, 5.1 at 6.1 eV and 4.1 at 7.4 eV.", "Sunlight (AM1.5G) offers 1.1 mA/cm² above the band gap of 3.18 eV, of which a film 500 nm thick on a mirror, with no reflection at its front, absorbs 0.5. With only the radiative loss of a perfect absorber with that gap, a film's efficiency would be 1.3%.", "Spin–orbit coupling, which is left out, narrows the least direct gap by 0.09 eV, and may move the onsets by as much.", "The remaining notes are on the crystal's structure and ground state.", "Without spin–orbit coupling, a wide gap in r²SCAN of an oxide of Bi is typically within about 10% of the measured edge of absorption."]}, "run_times": {"this_property": ["HSE06 single point with band energies (8 atoms, 60 k-points, bands at 3 k-points): 24 s on 16 vCPUs (Intel Xeon).", "r²SCAN single point with independent-particle optics (8 atoms, 100 k-points, 70 bands, k·p interpolation between the k-points): 40 s on 4 vCPUs (Intel Xeon).", "r²SCAN single point with independent-particle optics (8 atoms, 100 k-points, 1 k-point for the optics, 16 empty bands): 17 s on 4 vCPUs (Intel Xeon).", "Together these used 10 vCPU-minutes."]}}